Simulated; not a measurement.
{"formula": "MgHgS2", "space_group": "Cm", "property": "surface energy and band edges", "of": {"face": "(1 0 0)", "terminations": ["half a plane of Hg, with Mg at 0.09 Å beneath it as cut", "half a plane of Hg, with S at 2.37 Å beneath it as cut"]}, "method": {"name": "r²SCAN on a slab", "program": "dft"}, "notes": ["The cut leaves half of one plane on each side, and a face that ends in a whole plane can have very different values.", "The cut breaks 6.9 Hg–S (2.56 to 2.57 Å) and 3.4 Mg–S (2.46 Å) bonds per nm², for the two new faces together.", "The slab's two sides differ, so its energy and stress are their means, and any pair of numbers is in the order of the terminations.", "The slab is bare and stoichiometric. A learned potential (PET-OMat) chose its cut.", "The values leave out spin–orbit coupling.", "The remaining notes are on the crystal's structure and ground state.", "The gap in r²SCAN is typically 20 to 30% too narrow, by our tests."], "caution": "Some of these results are doubtful; see the notes after them.", "values": {"mean_surface_energy_J_per_m2": null, "ionisation_energy_eV": null, "electron_affinity_eV": null}, "structure": {"cell": {"a": 15.081, "b": 4.116, "c": 7.058, "beta": 117.5}, "sites": [["Mg", "2a", 0, 0, 0], ["Mg", "2a", 0.255, 0, 0.5928], ["Hg", "2a", 0.5037, 0, 0.4975], ["Hg", "2a", 0.748, 0, 0.0805], ["S", "2a", 0.0712, 0, 0.3911], ["S", "2a", 0.313, 0, 0.3206], ["S", "2a", 0.5568, 0, 0.9], ["S", "2a", 0.8156, 0, 0.8062]], "relaxed_in": "r²SCAN", "starting_structure": "a calculated one from the Alexandria database", "slab": {"atoms": 48, "thickness_A": 20.1, "surface_cell": {"a": 7.06, "b": 8.23, "gamma": 90.0}}}, "ground_state": {"method": "r²SCAN", "program": "dft", "energy_above_hull_meV_per_atom": 36, "magnetic_order": "none"}, "notes_on_the_results": {"notes": ["As cut, the slab has an electric field inside, from a polar cut or from charge that passes between its sides, and it wasn't relaxed. Another termination of this face needn't have one. Such a field tilts a slab's levels, and makes its energy depend on its thickness. So its figures are unreliable, and none is given as a value."], "on_the_method": {"known_error": "None applies, since it gives no value."}}, "run_times": {"this_property": ["The learned potential PET-OMat, first guess at the structure, which DFT may not use (8 atoms): 10 s on 4 vCPUs (AMD EPYC).", "The learned potential PET-OMat, screening and relaxations of candidate slabs, 5 runs (at most 128 atoms): from 34 s (1 face) to 5.4 min (14 faces) on 16 vCPUs, summing to 9.2 min.", "r²SCAN relaxation in a fixed cell, 6 runs (cell with vacuum): from 26 s (40 atoms, 4 k-points, 6 steps) to 40 s (40 atoms, 6 k-points, 7 steps) on 16 vCPUs, summing to 3.2 min.", "r²SCAN single point, 16 runs: from 13 s (40 atoms, 6 k-points, cell with vacuum) to 2.7 min (48 atoms, 56 k-points, cell with vacuum) on 16 vCPUs, summing to 16 min.", "r²SCAN single point, 8 runs: from 9 s (8 atoms, 72 k-points) to 47 s (24 atoms, 10 k-points, cell with vacuum) on 4 vCPUs (Intel Xeon), summing to 4.1 min.", "r²SCAN single point with band energies, 3 runs (cell with vacuum): from 67 s (64 atoms, 6 k-points, bands at 17 k-points) to 86 s (64 atoms, 9 k-points, bands at 14 k-points) on 16 vCPUs, summing to 3.8 min.", "r²SCAN single point with band energies, 2 runs (8 atoms, bands at 1 k-point): 10 s (45 k-points) and 20 s (80 k-points) on 4 vCPUs (Intel Xeon).", "HSE06 single point, 4 runs: from 21 s (24 atoms, 3 k-points, cell with vacuum) to 54 s (40 atoms, 4 k-points, cell with vacuum) on 16 vCPUs, summing to 2.1 min.", "Together these used 9.3 vCPU-hours.", "These runs were for 6 cuts of its faces together."]}}